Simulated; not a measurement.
{"formula": "Ba4Y3F17", "space_group": "P1", "property": "effective masses", "method": {"name": "r²SCAN without spin–orbit coupling or phonons, as the bare bands' conductivity masses, averaged over each edge's carriers at 300 K", "program": "The DFT code and BoltzTraP2 26.3.1", "known_error": "We have no test on bands as narrow as its holes', whose masses depend strongly on the functional, and whose real carriers often hop as small polarons, while in our tests the electrons' masses of 12 semiconductors were 8% off HSE06's."}, "notes": ["A carrier's mass is the harmonic mean over directions.", "The distance to the next band is the least at one k-point, among the states within 0.1 eV of the edge.", "A density-of-states mass gives the effective density of states at 300 K, and can lie under the conductivity mass where a band isn't parabolic.", "Values are capped at 50 mₑ. A heavier mass is only rough, and the interpolation's noise can make it far too light.", "The remaining notes are on the crystal's structure and ground state.", "The gap of a halide in r²SCAN is typically 25 to 35% too narrow, by our tests."], "structure": {"cell": {"a": 9.262, "b": 9.298, "c": 9.364, "alpha": 72.77, "beta": 72.89, "gamma": 73.03}, "sites": [["Ba", "1a", 0, 0, 0], ["Ba", "1a", 0.0436, 0.6224, 0.789], ["Ba", "1a", 0.1986, 0.946, 0.3699], ["Ba", "1a", 0.2551, 0.5731, 0.1712], ["Ba", "1a", 0.3695, 0.2018, 0.939], ["Ba", "1a", 0.4236, 0.8373, 0.7432], ["Ba", "1a", 0.5767, 0.1554, 0.326], ["Ba", "1a", 0.6225, 0.779, 0.1058], ["Y", "1a", 0.1273, 0.2757, 0.5906], ["Y", "1a", 0.4718, 0.4955, 0.5247], ["Y", "1a", 0.705, 0.4159, 0.8915], ["Y", "1a", 0.7896, 0.0673, 0.6622], ["Y", "1a", 0.8437, 0.7265, 0.4475], ["Y", "1a", 0.9232, 0.3529, 0.2218], ["F", "1a", 0.039, 0.0512, 0.6573], ["F", "1a", 0.0485, 0.8048, 0.2736], ["F", "1a", 0.0491, 0.5386, 0.5106], ["F", "1a", 0.0967, 0.1518, 0.1366], ["F", "1a", 0.1168, 0.2898, 0.3486], ["F", "1a", 0.1276, 0.4352, 0.0421], ["F", "1a", 0.1735, 0.7457, 0.9197], ["F", "1a", 0.2275, 0.1089, 0.7898], ["F", "1a", 0.2672, 0.3992, 0.6938], ["F", "1a", 0.2998, 0.7039, 0.603], ["F", "1a", 0.3184, 0.8872, 0.0508], ["F", "1a", 0.3258, 0.0735, 0.5096], ["F", "1a", 0.3481, 0.3783, 0.4202], ["F", "1a", 0.3964, 0.6702, 0.3207], ["F", "1a", 0.451, 0.0286, 0.1944], ["F", "1a", 0.4951, 0.3423, 0.0712], ["F", "1a", 0.5226, 0.4668, 0.7549], ["F", "1a", 0.5317, 0.6217, 0.9676], ["F", "1a", 0.574, 0.2377, 0.6006], ["F", "1a", 0.5813, 0.9778, 0.8302], ["F", "1a", 0.6162, 0.6732, 0.4708], ["F", "1a", 0.6628, 0.4302, 0.322], ["F", "1a", 0.6738, 0.9295, 0.5449], ["F", "1a", 0.723, 0.1769, 0.8693], ["F", "1a", 0.7639, 0.8993, 0.2404], ["F", "1a", 0.7685, 0.621, 0.7062], ["F", "1a", 0.8013, 0.2491, 0.1015], ["F", "1a", 0.8202, 0.5263, 0.0184], ["F", "1a", 0.862, 0.3116, 0.5866], ["F", "1a", 0.8573, 0.8729, 0.8736], ["F", "1a", 0.8661, 0.138, 0.3981], ["F", "1a", 0.9058, 0.5812, 0.2691], ["F", "1a", 0.9493, 0.8458, 0.5659], ["F", "1a", 0.9679, 0.3373, 0.8117]], "relaxed_in": "r²SCAN", "starting_structure": "a calculated one from the Materials Project"}, "values": {"electron_mass_mₑ": 1.7, "electron_masses_by_direction_mₑ": {"at 17° from c": 1.5, "at 22° from [11−1]": 1.7, "at 20° from the normal to the ac plane": 1.8}, "electron_density_of_states_mass_mₑ": 1.4, "effective_density_of_conduction_states_at_300_K_per_cm3": 4.1e+19, "conduction_bottom_at": "Γ", "distance_to_the_next_conduction_band_eV": 0.44, "hole_mass_mₑ": "over 50", "hole_masses_by_direction_mₑ": {"at 8° from b": "over 50", "at 23° from [1−11]": "over 50", "at 16° from the normal to the bc plane": "over 50"}, "hole_density_of_states_mass_mₑ": 20, "effective_density_of_valence_states_at_300_K_per_cm3": 2.2e+21, "valence_top_at": "Γ", "distance_to_the_next_valence_band_eV": 0.08}, "ground_state": {"method": "r²SCAN", "program": "dft", "energy_above_hull_meV_per_atom": 0, "magnetic_order": "none"}, "notes_on_the_results": {"notes": ["Holes, whose edge lies at Γ: 290 mₑ at 8° from b, 1600 at 23° from [1−11] and 3800 at 16° from the normal to the bc plane, with a harmonic mean of 690. Their density-of-states mass, with all bands and valleys, is 19.9 mₑ. At the edge's own wavevector, the next band lies 0.10 eV lower. Among the states within 0.1 eV of the edge, that vertical distance falls to about 0.08 eV."]}, "run_times": {"this_property": ["r²SCAN single point with band energies, 5 runs (48 atoms, 12 k-points): from 63 s (bands at 42 k-points) to 13 min (bands at 320 k-points) on 16 vCPUs (Intel Xeon), summing to 30 min.", "BoltzTraP2, band interpolation and Boltzmann transport (48 atoms, 6 bands, 327 irreducible k-points): 5 s on 4 vCPUs (AMD EPYC).", "Together these used 8.0 vCPU-hours."]}}